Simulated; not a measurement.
{"formula": "Mg2ScCr3S8", "space_group": "R-3m", "property": "effective masses", "method": {"name": "r²SCAN without spin–orbit coupling or phonons, as the bare bands' conductivity masses, averaged over each edge's carriers at 300 K", "program": "The DFT code and BoltzTraP2 26.3.1", "known_error": "We have no test on magnets, whose masses depend strongly on the functional."}, "notes": ["A carrier's mass is the harmonic mean over directions.", "The distance to the next band is the least at one k-point, among the states within 0.1 eV of the edge.", "The moments are held in their order, which a real crystal may have lost at 300 K. Another order, even of nearly the same energy, can halve or double a heavy mass.", "The remaining notes are on the crystal's structure and ground state.", "r²SCAN can choose the wrong magnetic order, or give one to a crystal that really has none."], "caution": "The crystal's structure or ground state is in some doubt; see the notes after the results.", "values": {"electron_mass_mₑ": 1.3, "electron_masses_by_direction_mₑ": {"in the ab plane": 0.93, "along c": 7.5}, "electron_density_of_states_mass_mₑ": 3.6, "effective_density_of_conduction_states_at_300_K_per_cm3": 1.7e+20, "distance_to_the_next_conduction_band_of_its_spin_eV": 0.04, "hole_mass_mₑ": 2.9, "hole_masses_by_direction_mₑ": {"in the ab plane": 2.8, "along c": 2.9}, "hole_density_of_states_mass_mₑ": 7.6, "effective_density_of_valence_states_at_300_K_per_cm3": 5.3e+20, "distance_to_the_next_valence_band_of_its_spin_eV": 0.05}, "structure": {"cell": {"a": 7.28, "c": 17.864}, "sites": [["Mg", "6c", 0, 0, 0.3756], ["Sc", "3a", 0, 0, 0], ["Cr", "9d", 0.5, 0, 0.5], ["S", "6c", 0, 0, 0.2374], ["S", "18h", 0.1549, 0.8451, 0.0919]], "relaxed_in": "r²SCAN", "starting_structure": "a calculated one from the Materials Project"}, "ground_state": {"method": "r²SCAN", "program": "dft", "energy_above_hull_meV_per_atom": 21, "magnetic_order": "antiferromagnetic"}, "notes_on_the_results": {"notes": ["The magnetic cell is twice as large as the crystal's primitive cell. That folds the bands, so the next band can be the same one, brought from another wavevector.", "The remaining notes are on the crystal's structure and ground state.", "Without a U, the gap in r²SCAN of a compound with moments on an open d shell can be several times too narrow."]}, "run_times": {"this_property": ["r²SCAN single point with band energies, 7 runs (28 atoms, 98 k-points, spin-polarised): from 16 s (bands at 1 k-point) to 4.0 min (bands at 320 k-points) on 16 vCPUs (AMD EPYC), summing to 11 min.", "BoltzTraP2, band interpolation and Boltzmann transport (28 atoms, 28 bands, 405 irreducible k-points): 14 s on 4 vCPUs (AMD EPYC).", "Together these used 2.9 vCPU-hours."]}}